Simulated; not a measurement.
{"formula": "IrPCl2", "space_group": "P3m1", "property": "band gap under pressure", "method": {"name": "r²SCAN+rVV10, from cells of slightly less and more volume with the shape and atoms relaxed, at 0 K", "program": "dft", "known_error": "In our tests of r²SCAN on nine mostly stiff crystals without moments, the gap's dE/d ln V was on average 1.0 eV from the measured one and its dE/dP 7 meV per GPa, though a soft crystal's error per GPa can be many times that."}, "notes": ["Its molecules, chains or layers are only weakly bound to one another, so the modulus, and any slope per GPa, is rough.", "The slopes leave out spin–orbit coupling, which can change them.", "The remaining notes are on the crystal's structure and ground state.", "In our tests on compounds of Rh, Ir, Pd, Pt or Au with oxygen or a halogen, the gap in r²SCAN+rVV10 was typically 30 to 50% narrower than HSE06's, which may itself be too wide.", "With spin–orbit coupling a gap in r²SCAN+rVV10 is usually too narrow, so it needn't be nearer the real one than the gap without."], "caution": "Some of these results are doubtful; see the notes after them.", "values": {"gap_slope_with_pressure_meV_per_GPa": -22.1, "gap_slope_with_log_volume_eV": 0.82, "least_direct_gap_slope_with_log_volume_eV": 0.71, "hydrostatic_bulk_modulus_GPa": 37.0}, "structure": {"cell": {"a": 3.486, "c": 7.612}, "sites": [["Ir", "1a", 0, 0, 0], ["P", "1b", "1/3", "2/3", 0.1333], ["Cl", "1b", "1/3", "2/3", 0.3989], ["Cl", "1c", "2/3", "1/3", 0.7853]], "relaxed_in": "r²SCAN+rVV10", "starting_structure": "a calculated one from the Alexandria database"}, "ground_state": {"method": "r²SCAN+rVV10", "program": "dft", "energy_above_hull_meV_per_atom": 0, "band_gap_eV": 2.62, "band_gap_with_spin_orbit_eV": 2.3, "magnetic_order": "none"}, "notes_on_the_results": {"notes": ["With 2% less and more volume (steps of 0.02 in ln V), and the shape and atoms relaxed, the pressure changes by +0.86 and −0.62 GPa, which is a bulk modulus of 37.0 GPa. Each 1% of volume changes a by 0.14% and c by 0.73%.", "The r²SCAN+rVV10 gap changes by −17 meV when squeezed and by +16 meV when stretched, so dE/d ln V is 0.82 eV and dE/dP is −22.1 meV per GPa.", "The least direct gap changes by −14 meV when squeezed and by +14 meV when stretched, so its dE/d ln V is 0.71 eV and its dE/dP is −19.1 meV per GPa.", "A slope of under 1 eV in the volume is within the method's error, so even its sign is unsure."]}, "run_times": {"this_property": ["r²SCAN+rVV10 relaxation in a fixed cell, 5 runs (4 atoms, 540 k-points): from 9 s (1 step) to 23 s (5 steps) on 4 vCPUs (Intel Xeon), summing to 77 s.", "r²SCAN+rVV10 single point with band energies, 3 runs (4 atoms, 144 k-points, bands at 55 k-points): 7 s each on 4 vCPUs (Intel Xeon), summing to 21 s.", "Together these used 6.5 vCPU-minutes."]}}